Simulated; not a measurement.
{"formula": "ZrWMoO8", "space_group": "P3m1", "property": "refractive index and optical absorption", "method": {"name": "r²SCAN+rVV10 by independent particles, moved to HSE06's gap, without excitons, local fields, phonons or spin–orbit coupling", "program": "dft", "known_error": "In our tests on 54 crystals with direct gaps over 1.2 eV, it missed the refractive index measured below the gap by 3% on average, while Abbe numbers were about a quarter too high, and absorption near the edge was often only half the measured."}, "notes": ["Local fields would lower the index and the absorption most for light polarised perpendicular to its layers. In our tests on four layered semiconductors, that index less the one within the layers was 0.2 to 0.6 too high, so a large birefringence may be half the real one, and a small one many times too small or of the wrong sign. If p, d or f levels of W form a band edge, spin–orbit coupling mixes them, which can brighten a weak or forbidden transition, though not one that parity forbids, and can shrink the spread between polarisations.", "The onsets share the error of HSE06's gap. In our tests on 35 oxides of early transition metals to which it gave over 4 eV, HSE06's gap was always wider than the measured one, mostly an edge of absorption, by 1.0 eV on average.", "The remaining notes are on the crystal's structure and ground state.", "In a wide-gap oxide of Ti, V, Nb, Ta, Mo or W, the gap in r²SCAN+rVV10 is typically 0 to 15% below the measured edge of absorption, by our tests."], "caution": "Some of these results are doubtful; see the notes after them.", "values": {"refractive_index_at_long_wavelengths": 2.01, "electronic_permittivity": 4.04, "refractive_index_at_589_nm": 2.06, "refractive_index_at_589_nm_by_polarisation": {"across c": 2.05, "along c": 2.09}, "birefringence_at_long_wavelengths": 0.032, "birefringence_at_589_nm": 0.034, "abbe_number": 27, "onset_of_direct_absorption_at_1_per_μm_eV": 4.87, "onset_above_band_gap_eV": 0.11, "onset_of_direct_absorption_at_10_per_μm_eV": 5.21, "direct_absorption_at_589_nm_per_μm": 0, "efficiency_of_an_ideal_solar_cell_0.5_μm_thick_by_direct_absorption_percent": 0.0}, "structure": {"cell": {"a": 5.938, "c": 5.476}, "sites": [["Zr", "1a", 0, 0, 0], ["W", "1b", "1/3", "2/3", 0.3131], ["Mo", "1c", "2/3", "1/3", 0.689], ["O", "1b", "1/3", "2/3", 0.6272], ["O", "1c", "2/3", "1/3", 0.3783], ["O", "3d", 0.1671, 0.8329, 0.2132], ["O", "3d", 0.832, 0.168, 0.7893]], "relaxed_in": "r²SCAN+rVV10", "starting_structure": "a calculated one from the Materials Project"}, "ground_state": {"method": "r²SCAN+rVV10", "program": "dft", "energy_above_hull_meV_per_atom": 58, "magnetic_order": "none"}, "notes_on_the_results": {"notes": ["Every transition is moved up by 1.02 eV, which makes the least direct gap 4.78 eV, as in HSE06. The band gap in HSE06 is 4.76 eV, and without phonons nothing is absorbed between the two.", "The transition across r²SCAN+rVV10's least direct gap, at Γ, is weak: its Kane energy 2|p|²/m is 0.24 eV, as a mean over polarisations (0.02 across c and 0.70 along c). Several states lie at each end, and the Kane energy is summed over those at one end. The first transition at that point whose mean Kane energy is 1 eV or more lies 0.70 eV higher.", "Some polarisation reaches 1 per μm at 4.80 eV, and at 4.95 eV all of them do, a spread of 0.15 eV. By axis, it is first reached at 4.95 eV across c and 4.80 eV along c.", "Up to 12 eV, the mean ε₂, smoothed, has peaks of 6.9 at 6.2 eV, 6.3 at 7.0 eV, 4.4 at 8.8 eV and 4.2 at 9.9 eV.", "Spin–orbit coupling, which is left out, narrows the least direct gap by 0.07 eV, and may move the onsets by as much.", "The remaining notes are on the crystal's structure and ground state.", "The crystal's relaxation moved far from the starting structure.", "Another structure of this formula, one from the Materials Project in space group R3, lies 19 meV per atom below the crystal."]}, "run_times": {"this_property": ["HSE06 single point with band energies (11 atoms, 48 k-points, bands at 1 k-point): 24 s on 16 vCPUs (AMD EPYC).", "r²SCAN+rVV10 single point with independent-particle optics, 2 runs (11 atoms, 5×5×5 k-mesh): 24 s (1 k-point for the optics, 36 empty bands) and 6.5 min (51 empty bands) on 4 vCPUs (AMD EPYC).", "Together these used 34 vCPU-minutes."]}}